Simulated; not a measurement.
{"formula": "Pd2PtAl", "space_group": "I4/mcm", "property": "relaxed structure and formation energy", "method": {"name": "r²SCAN", "program": "our DFT code", "known_error": "On alloys and other crystals with few anions or none in our tests, it missed measured formation enthalpies by 0.05 eV per atom and volumes by 1.5% on average. Its competing phases and elements may have used one too. Put on one zero, their energies agreed within 0.13 meV per atom in nine of ten, but about one magnetic run in fifty ended in another state."}, "notes": ["A learned potential took the relaxation's first steps, and DFT finished it. No distortion of lower symmetry was looked for, except any that an order of spins or orbitals brings, so the crystal may be unstable against one.", "The values with spin–orbit coupling rest on a further run, with no atom moved. All the others leave it out. In our tests on six compounds, our DFT code and VASP differed by 0.01 eV per atom on average in the coupling's effect on the formation energy.", "The hull is built from a list of measured and predicted phases of these elements, in the same method. Most of those were relaxed by a learned potential and then loosely by DFT, which in a few left the potential's cell as it was.", "In our tests the cohesive energies of 22 transition metals missed by 0.4 eV per atom on average, and a compound carries its elements' errors in proportion.", "The states at the Fermi level are averaged over about 0.1 eV.", "The formation energy is relative to fcc Pd (ferromagnetic in r²SCAN, unlike the real metal; the moments lower it by about 10 meV per atom), fcc Pt and fcc Al."], "structure": {"cell": {"a": 5.389, "c": 8.025}, "sites": [["Pd", "8h", 0.2005, 0.7005, 0], ["Pt", "4a", 0, 0, 0.25], ["Al", "4b", 0, 0.5, 0.25]], "relaxed_in": "r²SCAN", "before_relaxation": {"source": "a calculated one, made by putting other elements into a structure from the Materials Project or the Crystallography Open Database and relaxing it with the learned potential PET-OMat", "space_group": "I4/mcm", "cell": {"a": 5.408, "c": 8.157}, "sites": [["Pd", "8h", 0.2019, 0.7019, 0], ["Pt", "4a", 0, 0, 0.25], ["Al", "4b", 0, 0.5, 0.25]]}}, "values": {"formation_energy_eV_per_atom": -0.679, "energy_above_hull_meV_per_atom": 10, "cohesive_energy_eV_per_atom": 5.05, "band_gap_eV": 0.0, "states_at_fermi_level_per_eV_per_atom": 0.56, "unenhanced_sommerfeld_coefficient_mJ_per_K2_per_mol_of_atoms": 1.32, "density_g_per_cm3": 12.4, "volume_Å3_per_atom": 14.56, "magnetic_order": "none", "formation_energy_with_spin_orbit_eV_per_atom": -0.665, "band_gap_with_spin_orbit_eV": 0.0, "states_at_fermi_level_with_spin_orbit_per_eV_per_atom": 0.57, "dimensions_of_bonding": 3, "is_polar": false, "nearest_neighbours_Å": {"Pd–Al": 2.52, "Pt–Al": 2.69}, "neighbours": {"Pd": "4 Al (2 at 2.52 and 2 at 3.04 Å), 5 Pd (4 at 2.75 and 1 at 3.06 Å) and 4 Pt at 2.79 Å", "Pt": "4 Al at 2.69 Å and 8 Pd at 2.79 Å [distorted cuboctahedron]", "Al": "8 Pd (4 at 2.52 and 4 at 3.04 Å) and 4 Pt at 2.69 Å [distorted cuboctahedron]"}, "shortest_distances_of_other_pairs_Å": {"Pt–Pt": 3.81, "Al–Al": 3.81}, "lowest_mixture_of_other_formulas": [{"formula": "Pd5Al", "space_group": "Pnma", "share_of_atoms": 0.429, "formation_energy_eV_per_atom": -0.463, "structure_is_from": "the Materials Project"}, {"formula": "PdPtAl", "space_group": "Pnma", "share_of_atoms": 0.429, "formation_energy_eV_per_atom": -0.899, "structure_is_from": "our own calculations"}, {"formula": "Pt3Al", "space_group": "P4/mbm", "share_of_atoms": 0.143, "formation_energy_eV_per_atom": -0.736, "structure_is_from": "the Materials Project"}], "energy_above_that_mixture_meV_per_atom": 10}, "notes_on_the_results": {"notes": ["Another structure of this formula, one from Alexandria in space group Fmmm, lies 5 meV per atom above the crystal, which counts as a tie, and has nearly the same volume.", "No lower state came from starting with parallel or opposed spins."]}, "run_times": {"relaxation_and_ground_state": ["The learned potential PET-MAD, first guess at the structure, which DFT may not use (8 atoms): 11 s on 4 vCPUs (AMD EPYC).", "Our DFT code, r²SCAN single point, 11 runs: from 6 s (8 atoms, 432 k-points, light settings) to 21 s (16 atoms, 150 k-points, spin-polarised, light settings) on 4 vCPUs (AMD EPYC), summing to 2.2 min.", "Our DFT code, r²SCAN single point, 2 runs (16 atoms, 216 k-points, spin-polarised, light settings): 13 to 15 s each on 16 vCPUs (AMD EPYC).", "Our DFT code, r²SCAN relaxation (8 atoms, 7×7×7 k-mesh, 6 steps): 16 s on 4 vCPUs (AMD EPYC).", "Our DFT code, r²SCAN single point with band energies (8 atoms, 400 k-points, bands at 163 k-points): 15 s on 4 vCPUs (AMD EPYC).", "Our DFT code, r²SCAN single point with density of states (8 atoms, 6×6×6 k-mesh, 12×12×12 k-mesh for the density of states): 15 s on 4 vCPUs (AMD EPYC).", "Our DFT code, r²SCAN+SOC single point with density of states (8 atoms, 6×6×6 k-mesh, 12×12×12 k-mesh for the density of states): 18 s on 16 vCPUs (AMD EPYC).", "Together these used 25 vCPU-minutes."]}}